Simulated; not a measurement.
{"material": "amorphous SiO₂/largely crystalline HfO₂ with an oxide layer of 75% Dy and 25% Nb", "family": "dipole layers between amorphous silica and largely crystalline hafnia", "design": {"dopant": "Dy", "codopant": "Nb", "share": 25}, "added_cations_1e14_per_cm2": {"Dy": 5.44, "Nb": 1.81}, "method": "Learned potentials made this structure. NEP89 quenched the two films, and PET-MAD relaxed them, and then, with every mass set to 25 u, melted the middle of the stack at 5000 K, held it at 3200 K for 4.5 ps, cooled it to 1400 K in 9 ps and then to 100 K, and relaxed it. r²SCAN in our DFT code at 500 eV (PAW, Γ point, dipole correction) then relaxed it for up to 12 steps, towards 0.12 eV/Å. Atoms tagged 0 stayed where the potentials put them, and those tagged 2 moved as one body. The undoped stacks' and crystalline oxides' values were calculated beforehand in our DFT code, with the same PAW files. A threshold shift is the vacuum step of a blank, which is the same stack with a layer of HfO₂, less this stack's. The learned potential is poor for open 4f shells, so it melted Y in place of Dy, and only the DFT relaxation tells the two apart. There Dy is trivalent, with its 4f electrons held in the core, so their levels are left out of the gap.", "check_against_measurements": "This method missed its check: for six elements, differences between mean shifts were 0.32 V off, where 0.25 was allowed and predicting no change gives 0.44. That supports a large change's direction, and not its size. The other quantities are unchecked. Measured with Dy alone, in other stacks: about −0.25 V from a 1 nm cap, of which an unknown share reached the interface (Van Elshocht et al., Journal of Vacuum Science and Technology B 27, 209, 2009). No measured shift was compared for Nb.", "limits": "There is no silicon channel, gate metal or fixed charge, and the layer was put at the interface by hand. The potentials have no explicit long-range electrostatics. PET-MAD's energies favour large dipoles more than r²SCAN's do, so it probably exaggerates differences between layers. The slab's free faces can set its gap. The melt's height is fixed by an assumed volume for each oxide, which the added thickness mostly repeats.", "note": "This is one small glass. Its step scatters from glass to glass by 0.6 to 1.2 V, depending on the layer, so only the mean of many is a prediction. A state's shares are as our DFT code divides it among the atoms, and another division would give other shares.", "caution": "Some of these results are doubtful; see the notes after them.", "zero_of_the_shifts": "The blank only adds HfO₂ to HfO₂, which should shift nothing, yet its vacuum step lies 0.26 ± 0.05 V from that of the stack with no layer, for an unknown cause. So the zero of these shifts is unsure by about that much, and those from the blank were mostly more negative than the measured ones.", "threshold_shift_of_all_cells_V": {"mean": -0.32, "standard_error": 0.066, "cells": 128, "mean_from_the_stack_with_no_layer": -0.056}, "r2SCAN": {"vacuum_step_hafnia_less_silica_eV": -0.493, "slab_gap_eV": 3.414, "highest_filled_state_shares": {"O": 0.94, "Si": 0.03, "Hf": 0.01, "Nb": 0.0, "Dy": 0.01}, "lowest_empty_state_shares": {"O": 0.34, "Si": 0.01, "Hf": 0.04, "Nb": 0.58, "Dy": 0.03}, "threshold_shift_V": -0.925, "largest_force_left_eV_per_angstrom": 0.083, "dopants": {"Dy": {"effective_coordination_number": 5.1, "oxygen_bond_angstrom": 2.24, "share_of_its_oxygens_on_Si": 0.54, "share_of_its_oxygens_on_Hf": 0.38}, "Nb": {"effective_coordination_number": 3.98, "oxygen_bond_angstrom": 1.861, "share_of_its_oxygens_on_Si": 0.25, "share_of_its_oxygens_on_Hf": 0.5}}, "Si_O_Si_bridges": 40, "oxygens_on_one_Si": 16, "O_O_bonds": 0}, "structure_from_the_learned_potentials": {"cell_angstrom": [10.5, 10.5, 30.0], "elements": "O O O O O O Si O O O O O Si Si O O Si O O Si O O Si Si O O O Si O Si Si O O O O O Si O O O Si O O Si Si Si O Si Si Si Si Si O O Si Si O O O O O Si O O Si O O O O O O O Hf O Hf Hf O Hf Hf Hf O Hf O O O O O O O Hf Hf O Hf Hf O O O O Hf O O O Hf O O O O Hf O O O O O Hf O O O Hf Hf Hf O Hf O O O Hf Hf O O O O O O O O O O Hf Hf O O O Hf O O O O O O Nb Dy Dy O O O Dy O O Dy Dy Dy O O O O Nb", "tags": "1101110100001111010000111111010101100110101000101111100111111001100000012111212122221221212121112122112121121112211121111222212211221222212111221111111111111111111111", "positions_angstrom": [[10.124, 2.765, 11.468], [7.207, 0.135, 14.833], [5.738, 10.232, 6.582], [3.981, 7.258, 14.116], [5.131, 0.433, 16.983], [4.555, 3.666, 13.143], [6.43, 6.566, 7.811], [0.161, 7.332, 12.277], [1.25, 0.537, 7.696], [0.655, 1.933, 5.575], [3.642, 8.702, 7.021], [6.142, 5.999, 9.332], [10.206, 2.238, 15.642], [5.116, 6.815, 10.32], [10.069, 1.237, 9.31], [3.927, 1.946, 15.19], [0.728, 7.141, 8.212], [2.231, 1.97, 9.709], [9.621, 7.134, 5.665], [8.644, 1.46, 8.55], [10.139, 5.967, 7.969], [3.02, 0.403, 5.903], [3.06, 8.618, 14.432], [7.058, 0.458, 13.266], [6.134, 7.85, 10.987], [5.733, 1.434, 13.131], [8.065, 7.144, 12.741], [9.562, 7.172, 13.514], [0.461, 9.756, 5.47], [3.756, 0.531, 16.062], [0.999, 1.764, 8.732], [8.256, 5.442, 16.941], [2.16, 6.698, 7.559], [0.763, 7.412, 9.801], [8.862, 3.018, 16.072], [4.944, 6.432, 7.096], [1.363, 0.512, 6.079], [7.94, 2.318, 9.832], [8.848, 8.532, 10.737], [7.773, 0.113, 8.324], [3.648, 1.133, 9.84], [8.379, 9.39, 6.153], [10.141, 0.749, 16.137], [7.14, 9.61, 7.21], [4.124, 10.233, 6.96], [3.674, 7.267, 7.731], [7.691, 3.699, 12.046], [10.28, 2.947, 6.56], [10.469, 8.249, 10.959], [7.529, 8.277, 11.717], [2.004, 10.268, 11.947], [8.54, 2.455, 11.392], [1.662, 3.837, 12.74], [0.056, 8.493, 7.616], [9.87, 8.713, 6.163], [5.11, 2.531, 14.2], [1.496, 1.158, 12.629], [0.746, 9.662, 11.115], [6.422, 5.684, 14.477], [10.192, 2.56, 14.013], [8.234, 1.219, 12.406], [9.252, 5.818, 6.613], [8.962, 2.128, 7.098], [9.793, 5.711, 14.116], [0.696, 2.578, 12.694], [9.746, 4.379, 5.969], [3.961, 7.389, 9.326], [6.796, 8.162, 7.874], [7.65, 5.815, 7.018], [4.055, 0.388, 8.454], [0.745, 3.134, 7.876], [3.287, 0.031, 10.979], [5.207, 6.766, 23.0], [1.096, 3.004, 16.114], [5.126, 0.426, 19.164], [8.699, 6.038, 18.713], [5.207, 2.882, 24.473], [7.035, 8.502, 20.385], [3.457, 4.178, 24.103], [1.841, 0.416, 18.952], [1.707, 2.882, 24.476], [6.958, 9.429, 24.101], [10.457, 0.399, 22.715], [6.957, 2.928, 22.519], [5.244, 9.531, 20.688], [5.21, 8.134, 24.471], [5.207, 0.074, 24.525], [5.021, 4.252, 20.326], [3.455, 2.927, 22.518], [1.517, 5.764, 19.238], [3.457, 9.428, 24.101], [8.768, 9.638, 20.372], [6.955, 4.178, 24.103], [0.076, 2.991, 20.387], [3.514, 1.731, 18.923], [1.754, 4.293, 20.654], [3.457, 0.4, 22.711], [0.2, 1.781, 18.829], [8.705, 6.764, 23.001], [10.461, 8.179, 22.515], [1.739, 9.549, 20.58], [8.692, 2.156, 20.775], [10.458, 9.426, 24.102], [1.747, 1.723, 20.852], [3.458, 5.651, 22.714], [1.307, 5.68, 17.077], [5.23, 1.748, 20.859], [1.707, 6.764, 22.999], [6.754, 9.834, 18.641], [2.884, 4.162, 18.418], [8.541, 9.305, 17.028], [8.708, 8.133, 24.472], [8.707, 0.075, 24.53], [6.838, 3.011, 20.42], [4.488, 5.713, 11.322], [3.452, 5.005, 15.277], [10.458, 2.926, 22.521], [6.722, 9.59, 16.466], [10.472, 8.482, 20.343], [3.366, 3.075, 20.379], [10.122, 4.636, 19.323], [5.208, 1.515, 23.0], [3.458, 8.177, 22.516], [1.707, 5.324, 24.526], [5.207, 5.324, 24.528], [5.312, 5.886, 19.188], [1.707, 1.514, 23.003], [8.708, 2.884, 24.476], [5.323, 5.258, 17.184], [7.261, 4.611, 19.292], [8.704, 5.324, 24.529], [6.956, 5.65, 22.713], [1.638, 7.035, 20.85], [6.961, 8.179, 22.515], [1.707, 8.133, 24.47], [6.96, 0.402, 22.713], [1.708, 0.074, 24.528], [3.463, 8.356, 20.404], [10.456, 4.178, 24.105], [1.942, 8.206, 15.461], [5.251, 7.028, 20.885], [8.697, 7.071, 20.813], [8.709, 1.516, 23.004], [10.455, 5.65, 22.715], [6.896, 7.157, 18.864], [6.311, 3.125, 15.096], [5.772, 7.882, 16.2], [0.267, 9.672, 18.539], [4.016, 9.82, 14.991], [5.148, 6.288, 15.522], [3.059, 5.328, 13.056], [8.902, 0.417, 18.547], [2.482, 9.147, 13.002], [3.552, 9.638, 18.85], [2.363, 0.427, 16.853], [0.142, 9.138, 16.217], [6.962, 9.576, 12.468], [4.775, 2.179, 10.223], [7.034, 3.642, 17.128], [5.644, 3.736, 11.23], [8.283, 4.314, 14.237], [6.817, 1.981, 18.683], [10.472, 7.137, 18.797], [3.442, 6.749, 19.028], [9.617, 8.41, 14.492], [2.318, 4.293, 16.638]]}, "structure_after_r2SCAN": {"cell_angstrom": [10.5, 10.5, 30.0], "elements": "O O O O O O Si O O O O O Si Si O O Si O O Si O O Si Si O O O Si O Si Si O O O O O Si O O O Si O O Si Si Si O Si Si Si Si Si O O Si Si O O O O O Si O O Si O O O O O O O Hf O Hf Hf O Hf Hf Hf O Hf O O O O O O O Hf Hf O Hf Hf O O O O Hf O O O Hf O O O O Hf O O O O O Hf O O O Hf Hf Hf O Hf O O O Hf Hf O O O O O O O O O O Hf Hf O O O Hf O O O O O O Nb Dy Dy O O O Dy O O Dy Dy Dy O O O O Nb", "tags": "1101110100001111010000111111010101100110101000101111100111111001100000012111212122221221212121112122112121121112211121111222212211221222212111221111111111111111111111", "positions_angstrom": [[10.219, 2.917, 11.34], [7.389, 0.304, 14.721], [5.738, 10.232, 6.582], [4.107, 7.474, 13.997], [5.302, 0.683, 16.836], [4.693, 3.835, 13.048], [6.43, 6.566, 7.811], [0.242, 7.543, 12.258], [1.25, 0.537, 7.696], [0.655, 1.933, 5.575], [3.642, 8.702, 7.021], [6.142, 5.999, 9.332], [10.331, 2.487, 15.543], [5.171, 6.905, 10.31], [10.068, 1.226, 9.303], [4.056, 2.146, 15.044], [0.728, 7.141, 8.212], [2.242, 1.98, 9.686], [9.621, 7.134, 5.665], [8.644, 1.46, 8.55], [10.139, 5.967, 7.969], [3.02, 0.403, 5.903], [3.179, 8.806, 14.377], [7.186, 0.615, 13.164], [6.236, 7.938, 10.902], [5.898, 1.635, 13.036], [8.161, 7.366, 12.732], [9.664, 7.359, 13.5], [0.461, 9.756, 5.47], [3.918, 0.753, 15.934], [0.999, 1.764, 8.732], [8.448, 5.784, 16.804], [2.16, 6.698, 7.559], [0.787, 7.451, 9.786], [8.992, 3.276, 15.978], [4.944, 6.432, 7.096], [1.363, 0.512, 6.079], [7.971, 2.395, 9.773], [8.928, 8.674, 10.667], [7.773, 0.113, 8.324], [3.698, 1.213, 9.81], [8.379, 9.39, 6.153], [10.273, 1.004, 16.069], [7.14, 9.61, 7.21], [4.124, 10.233, 6.96], [3.674, 7.267, 7.731], [7.786, 3.833, 11.934], [10.28, 2.947, 6.56], [10.547, 8.386, 10.904], [7.611, 8.432, 11.652], [2.072, 10.399, 11.9], [8.638, 2.584, 11.302], [1.781, 3.956, 12.609], [0.056, 8.493, 7.616], [9.87, 8.713, 6.163], [5.265, 2.726, 14.113], [1.522, 1.281, 12.554], [0.878, 9.777, 10.983], [6.561, 5.865, 14.373], [10.273, 2.754, 13.9], [8.384, 1.345, 12.316], [9.252, 5.818, 6.613], [8.962, 2.128, 7.098], [9.898, 5.866, 14.016], [0.779, 2.728, 12.584], [9.746, 4.379, 5.969], [3.961, 7.389, 9.326], [6.796, 8.162, 7.874], [7.65, 5.815, 7.018], [4.055, 0.388, 8.454], [0.745, 3.134, 7.876], [3.411, 0.161, 11.01], [5.414, 7.229, 22.854], [1.215, 3.272, 15.97], [5.334, 0.84, 19.027], [8.899, 6.456, 18.534], [5.413, 3.345, 24.327], [7.247, 8.931, 20.238], [3.663, 4.641, 23.957], [2.042, 0.818, 18.829], [1.914, 3.345, 24.33], [7.165, 9.892, 23.955], [10.664, 0.862, 22.569], [7.163, 3.391, 22.373], [5.457, 9.967, 20.554], [5.416, 8.597, 24.325], [5.413, 0.537, 24.379], [5.215, 4.672, 20.168], [3.662, 3.39, 22.372], [1.716, 6.175, 19.093], [3.664, 9.891, 23.955], [8.974, 10.07, 20.223], [7.161, 4.641, 23.957], [0.27, 3.416, 20.238], [3.719, 2.133, 18.764], [1.954, 4.725, 20.516], [3.664, 0.863, 22.565], [0.408, 2.203, 18.681], [8.912, 7.227, 22.855], [10.667, 8.642, 22.368], [1.944, 9.974, 20.453], [8.892, 2.595, 20.628], [10.664, 9.889, 23.956], [1.954, 2.157, 20.705], [3.665, 6.114, 22.568], [1.401, 5.976, 16.932], [5.42, 2.183, 20.716], [1.913, 7.227, 22.853], [6.966, 10.248, 18.514], [3.036, 4.53, 18.291], [8.737, 9.534, 16.993], [8.914, 8.596, 24.326], [8.913, 0.538, 24.384], [7.031, 3.437, 20.279], [4.581, 5.821, 11.333], [3.592, 5.245, 15.194], [10.664, 3.389, 22.375], [6.927, 9.824, 16.399], [10.67, 8.898, 20.194], [3.561, 3.492, 20.226], [10.309, 5.071, 19.207], [5.415, 1.978, 22.854], [3.665, 8.64, 22.37], [1.913, 5.787, 24.38], [5.413, 5.787, 24.382], [5.524, 6.304, 19.053], [1.914, 1.977, 22.857], [8.915, 3.346, 24.33], [5.485, 5.588, 17.076], [7.465, 5.041, 19.166], [8.91, 5.787, 24.383], [7.162, 6.113, 22.567], [1.828, 7.462, 20.693], [7.167, 8.642, 22.369], [1.913, 8.596, 24.324], [7.166, 0.865, 22.567], [1.914, 0.536, 24.382], [3.667, 8.767, 20.259], [10.663, 4.641, 23.959], [2.14, 8.397, 15.484], [5.462, 7.461, 20.734], [8.909, 7.512, 20.658], [8.916, 1.978, 22.858], [10.661, 6.113, 22.569], [7.094, 7.582, 18.701], [6.445, 3.326, 15.023], [5.972, 8.144, 16.032], [0.461, 10.085, 18.433], [4.135, 10.037, 14.862], [5.304, 6.555, 15.388], [3.166, 5.447, 13.011], [9.108, 0.814, 18.375], [2.48, 9.297, 12.991], [3.76, 10.041, 18.732], [2.531, 0.696, 16.736], [0.325, 9.374, 16.195], [7.006, 9.754, 12.333], [4.799, 2.316, 10.094], [7.194, 4.022, 17.017], [5.731, 3.849, 11.118], [8.385, 4.467, 14.091], [6.986, 2.389, 18.552], [10.682, 7.563, 18.605], [3.644, 7.147, 18.886], [9.763, 8.558, 14.517], [2.41, 4.581, 16.535]]}, "notes_on_the_results": {"known_limit": "Where our DFT code holds a lanthanide's 4f shell in the core, it uses pslibrary's PAW files with an added f projector. That projector was set by agreement with VASP, so a repeat in VASP isn't wholly independent. "}, "run_times": ["melt and quench of 2 cells with the learned potential PET-MAD, 64 runs (166 atoms): 2,020 to 5,031 s each on 4 vCPUs (AMD EPYC, Intel Xeon).", "r²SCAN relaxation in our DFT code, 128 runs (166 atoms): 117 to 952 s each on 16 vCPUs (AMD EPYC, Intel Xeon).", "HSE06 single point in our DFT code, 4 runs (166 atoms): 514 to 1,185 s each on 16 vCPUs (AMD EPYC, Intel Xeon)."]}